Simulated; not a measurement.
{"formula": "BaSc2Te4", "space_group": "Pnma", "property": "point defect", "of": {"defect": "interstitial Ba"}, "method": {"name": "r²SCAN+rVV10 supercell at one k-point, searched from several starting structures in PBEsol, corrected for its size, and set against HSE06's band edges", "program": "VASP 6.6.1, with our DFT code for the band edges and the permittivity, and pydefect 0.10.1 for the correction"}, "notes": ["Charges from +2 to 0 were calculated, in a supercell of 84 atoms whose images lie 12.9 Å apart. There, at one mean-value k-point, away from Γ, VASP relaxed six defect structures with PBEsol, and then, with r²SCAN+rVV10, the best at each charge that the defect held. A relaxation stops, often at its first step in the second functional, once it is predicted to gain under 4 meV more in the first or 8 meV in the second, and that gain is counted. One that runs out of steps may have up to 50 meV left. The size correction (after Kumagai and Oba) uses a static permittivity of 16 to 20 by axis.", "Only its likeliest places were calculated, so a lower one may have been missed. Only the nearest neighbours are listed, so longer bonds may be left out.", "The remaining notes are on the crystal's structure and ground state.", "Without spin–orbit coupling, a narrow gap in r²SCAN+rVV10 of a compound of Sb, Te, Hg or Tl can be too wide as well as too narrow.", "With spin–orbit coupling a gap in r²SCAN+rVV10 is usually too narrow, so it needn't be nearer the real one than the gap without."], "caution": "Some of these results are doubtful; see the notes after them.", "values": {"host_band_gap_eV": 1.04, "stable_charges": [2, 1, 0], "further_charges_may_be_stable": true, "transition_levels": [{"charges": "+2/+1", "above_valence_band_eV": 0.95, "below_conduction_band_eV": 0.08, "kind": "shallow donor"}, {"charges": "+1/0", "above_valence_band_eV": 1.02, "below_conduction_band_eV": 0.02, "kind": "shallow donor"}], "formation_energy_with_fermi_level_at_valence_band_top_eV": {"+2": 2.29, "+1": 3.24, "0": 4.26}, "formation_energy_with_fermi_level_in_mid_gap_eV": 3.33, "growth_for_these_energies": {"favours_the_defect": "most", "chemical_potentials_from_elements_at_0_K_eV": {"Ba": -2.42}, "in_equilibrium_with": ["solid BaTe from the Materials Project", "solid Sc₅Te₆ (structure by analogy)"]}, "opposite_growth": {"chemical_potentials_from_elements_at_0_K_eV": {"Ba": -4.45}, "in_equilibrium_with": ["elemental Te", "solid Sc₂Te₃ from the Materials Project"], "adds_to_formation_energy_eV": 2.03}}, "structure": {"cell": {"a": 13.349, "b": 4.284, "c": 15.595}, "sites": [["Ba", "4c", 0.2374, 0.25, 0.1718], ["Sc", "4c", 0.0561, 0.25, 0.3904], ["Sc", "4c", 0.0804, 0.25, 0.9035], ["Te", "4c", 0.0882, 0.25, 0.5738], ["Te", "4c", 0.297, 0.25, 0.8502], ["Te", "4c", 0.3781, 0.25, 0.5264], ["Te", "4c", 0.4716, 0.25, 0.2845]], "relaxed_in": "r²SCAN+rVV10", "starting_structure": "a calculated one from the Materials Project"}, "ground_state": {"method": "r²SCAN+rVV10", "program": "our DFT code", "energy_above_hull_meV_per_atom": 0, "magnetic_order": "none"}, "notes_on_the_results": {"notes": ["Aligned by the mean electrostatic potential, HSE06's valence-band top lies 0.18 eV below r²SCAN+rVV10's, and its conduction-band bottom 0.20 eV above r²SCAN+rVV10's, whose gap is 0.65 eV with the supercell's settings. These values leave out spin–orbit coupling, which narrows the ground state's gap by 0.22 eV. Unless it is said below, a deep level stays put while those edges move, so its depth changes by that edge's shift.", "The level (+2/+1) is shallow: no deeper state of its electron was found by a search that began in PBEsol, and a hydrogen-like model with a calculated band mass of 0.5 free-electron masses binds it by roughly 0.085 eV. The level (+1/0) is shallow: no deeper state of its electron was found by a search that began in PBEsol, and a hydrogen-like model with a calculated band mass of 0.5 free-electron masses binds it by roughly 0.021 eV.", "At a charge of +2, it has 5 Te at 2.99 to 3.25 Å, 1 Ba at 3.31 Å and 1 Sc at 3.59 Å.", "From its element at 0 K, whatever else that would form, it costs 2.42 eV less.", "No run was made at a negative charge, since the search stops where PBEsol shows no level of the defect's own for more electrons, so such a state isn't ruled out.", "The remaining notes are on the crystal's structure and ground state.", "The ground state's band edges weren't searched for again with spin–orbit coupling, so its gap with that may be too wide."], "on_the_method": {"known_error": "This sort of defect wasn't checked systematically, but donors' levels deeper than 0.1 eV were 0.4 eV from measured ones on average, and anion vacancies' 0.6 eV; formation energies were 0.5 eV off for Schottky and Frenkel pairs, nearly all in halides, and a like calculation of neutral oxygen vacancies was 0.8 eV off."}}, "run_times": {"this_property": ["Our DFT code, r²SCAN single point, 2 runs (28 atoms): 23 s (12 k-points) and 91 s (60 k-points) on 4 vCPUs (Intel Xeon).", "Our DFT code, r²SCAN single point with band energies (28 atoms, 24 k-points, bands at 63 k-points): 4 s on one H100 GPU.", "Our DFT code, r²SCAN single point with band energies (28 atoms, 24 k-points, bands at 4 k-points): 67 s on 4 vCPUs (Intel Xeon Platinum 8375C).", "Our DFT code, HSE06 single point with band energies (28 atoms, 10 k-points, bands at 1 k-point): 4.8 min on 32 vCPUs (AMD EPYC).", "Our DFT code, r²SCAN single point with band energies (28 atoms, 24 k-points, bands at 4 k-points): 16 s on 16 vCPUs (AMD EPYC).", "Our DFT code, r²SCAN DFPT Γ-point phonons, permittivity and Born charges with their ground state (28 atoms, 60 k-points, further k-points of its own for the field's response): 9.6 min on 16 vCPUs (AMD EPYC).", "pydefect, finite-size charge corrections, 5 runs: 2 s each on 4 vCPUs, summing to 10 s.", "Its runs, timed or not, include those on the perfect crystal, and any on an element, but not those behind its hull of competing phases."]}}